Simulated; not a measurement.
{"formula": "Mn3Ga2Cr12Se24", "space_group": "I-4m2", "property": "band gap", "method": {"name": "HSE06, without phonons or spin–orbit coupling", "program": "dft", "known_error": "In our tests on 44 magnetic insulators of 3d metals, HSE06 missed the measured gap, mostly an edge of absorption, by 0.7 eV on average, and was usually too wide."}, "notes": ["Whether the gap is direct is left open, since the calculated cell is nearly 3 copies of a smaller one, whose bands it folds together.", "HSE06 can open a false gap in a magnetic chalcogenide, pnictide or intermetallic compound of V, Cr, Fe, Co or Ni that is really a metal, or make a real gap far too wide: in one of our tests three times the measured one.", "The remaining notes are on the crystal's structure and ground state.", "r²SCAN can choose the wrong magnetic order, or give one to a crystal that really has none."], "caution": "The crystal's structure or ground state is in some doubt; see the notes after the results.", "structure": {"cell": {"a": 7.489, "c": 31.746}, "sites": [["Mn", "2a", 0, 0, 0], ["Mn", "4f", 0, 0.5, 0.0835], ["Ga", "4e", 0, 0, 0.3305], ["Cr", "8i", 0.2362, 0, 0.7923], ["Cr", "8i", 0.2476, 0, 0.128], ["Cr", "8i", 0.2489, 0, 0.4576], ["Se", "8i", 0.2279, 0, 0.8713], ["Se", "8i", 0.2302, 0, 0.5377], ["Se", "8i", 0.2325, 0, 0.2062], ["Se", "8i", 0.2655, 0, 0.3764], ["Se", "8i", 0.2698, 0, 0.7116], ["Se", "8i", 0.2716, 0, 0.0466]], "relaxed_in": "r²SCAN", "starting_structure": "a guess, made by putting other elements into another crystal's structure, and relaxing or resizing it with learned potentials"}, "values": {"band_gap_eV": 0.98, "gap_type": null, "least_direct_gap_eV": null}, "ground_state": {"method": "r²SCAN", "program": "dft", "energy_above_hull_meV_per_atom": 1, "band_gap_eV": 0.53, "magnetic_order": "ferromagnetic", "kind_of_order_is_decided_in_this_method": false}, "notes_on_the_results": {"notes": ["The remaining notes are on the crystal's structure and ground state.", "The magnetic order is undecided, since the lowest states are too close to rank with confidence.", "The gap depends on the order: in r²SCAN and on the same k-points, another state, with opposed spins and no net moment, has a gap that is 0.25 eV wider."]}, "run_times": {"this_property": ["HSE06 single point with band energies, 2 runs (41 atoms, 9 k-points, bands at 3 k-points, spin-polarised): 3.3 to 3.4 min each on 32 vCPUs (Intel Xeon).", "PBEsol+U single point, 6 runs (41 atoms, 9 k-points, spin-polarised): 53 s to 1.8 min each on 4 vCPUs (Intel Xeon), summing to 8.7 min.", "PBEsol+U search for the lowest filling of the orbitals (41 atoms, 9 k-points, spin-polarised, light settings): 8.3 min on 4 vCPUs (Intel Xeon).", "Together these used 4.7 vCPU-hours."]}}